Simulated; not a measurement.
{"formula": "La3RhGe2", "space_group": "Pnma", "property": "plasma frequency and Fermi velocity", "method": {"name": "r²SCAN", "program": "The DFT code and BoltzTraP2 26.3.1", "known_error": "In our tests on 28 metals, its plasma frequencies missed the measured ones by 13% in the median and were mostly too high, most of all in the magnets Fe and FeSn, at 1.7 and 2.6 times the measured."}, "notes": ["BoltzTraP2 interpolated the bands from 435 irreducible k-points. The sums over the Fermi surface are at 300 K, without spin–orbit coupling. The plasma frequency is Drude's, unscreened. All electrons are taken to have one mean free path λ, which isn't calculated. Correlations that make electrons heavier are left out."], "caution": "Some of these results are doubtful; see the notes after them.", "structure": {"cell": {"a": 12.356, "b": 4.461, "c": 11.616}, "sites": [["La", "4c", 0.0549, 0.25, 0.1268], ["La", "4c", 0.2275, 0.25, 0.8003], ["La", "4c", 0.3806, 0.25, 0.0511], ["Rh", "4c", 0.1268, 0.25, 0.3615], ["Ge", "4c", 0.3031, 0.25, 0.4962], ["Ge", "4c", 0.4859, 0.25, 0.8107]], "relaxed_in": "r²SCAN", "starting_structure": "a calculated one from the Alexandria database"}, "values": {"plasma_frequency_eV": 0.92, "rms_fermi_velocity_1e5_m_per_s": 2.45, "resistivity_times_mean_free_path_1e-16_ohm_m2": 150, "lowest_plasma_frequency_eV": 0.67, "highest_plasma_frequency_eV": 1.16, "resistivity_times_mean_free_path_along_best_axis_1e-16_ohm_m2": 104, "resistivity_times_mean_free_path_along_worst_axis_1e-16_ohm_m2": 225}, "ground_state": {"method": "r²SCAN", "program": "dft", "energy_above_hull_meV_per_atom": 0, "magnetic_order": "none"}, "notes_on_the_results": {"notes": ["The plasma frequency is 1.16 eV along b, 0.86 along c and 0.67 along a, with a root mean square of 0.92. On their own k-mesh, these sums have 0.14 states per eV and atom at the Fermi level.", "The resistivity times λ is 104 × 10⁻¹⁶ Ω m² along b, 167 along c and 225 along a, with a harmonic mean of 150.", "In this method it has few carriers, whose number rests on a slight overlap of the bands, so these figures are only rough."]}, "run_times": {"this_property": ["r²SCAN single point with band energies, 7 runs (24 atoms, 84 k-points): from 28 s (bands at 32 k-points) to 7.1 min (bands at 435 k-points) on 16 vCPUs, summing to 13 min.", "BoltzTraP2, band interpolation and Boltzmann transport, 4 runs (24 atoms, 14 bands): from 4 s (32 irreducible k-points) to 6 s (435 irreducible k-points) on 4 vCPUs (AMD EPYC), summing to 19 s.", "Together these used 3.6 vCPU-hours."]}}